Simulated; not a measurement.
{"formula": "HfRu2Zn", "space_group": "P4/mmm", "property": "relaxed structure and formation energy", "method": {"name": "r²SCAN", "program": "dft", "known_error": "On alloys and other crystals with few anions or none in our tests, it missed measured formation enthalpies by 0.05 eV per atom and volumes by 1.5% on average. Its competing phases and elements may have used any of our builds. Put on one zero, their energies agreed within 0.13 meV per atom in nine of ten, but about one magnetic run in fifty ended in another state."}, "notes": ["A learned potential took the relaxation's first steps, and DFT finished it. No distortion of lower symmetry was looked for, except any that an order of spins or orbitals brings, so the crystal may be unstable against one.", "The values with spin–orbit coupling rest on a further run, with no atom moved and the spins started along c. All the others leave it out.", "The hull is built from a list of measured and predicted phases of these elements, in the same method. Most of those were relaxed by a learned potential and then loosely by DFT, which in a few left the potential's cell as it was.", "In our tests the cohesive energies of 22 transition metals missed by 0.4 eV per atom on average, and a compound carries its elements' errors in proportion.", "The states at the Fermi level are averaged over about 0.1 eV.", "The formation energy is relative to hcp Hf, hcp Ru and hcp Zn.", "Our list of phases has no other structure of this formula, so none was compared.", "The magnetic orders were compared without spin–orbit coupling, which is strong on Ru, and can change which is lowest."], "caution": "Some of these results are doubtful; see the notes after them.", "values": {"formation_energy_eV_per_atom": -0.394, "energy_above_hull_meV_per_atom": 96, "cohesive_energy_eV_per_atom": 5.5, "band_gap_eV": 0.0, "states_at_fermi_level_per_eV_per_atom": 0.77, "unenhanced_sommerfeld_coefficient_mJ_per_K2_per_mol_of_atoms": 1.82, "density_g_per_cm3": 12.29, "volume_Å3_per_atom": 15.06, "magnetic_order": "ferromagnetic", "kind_of_order_is_decided_in_this_method": true, "net_moment_μB_per_formula_unit": 0.6, "formation_energy_with_spin_orbit_eV_per_atom": -0.398, "band_gap_with_spin_orbit_eV": 0.0, "states_at_fermi_level_with_spin_orbit_per_eV_per_atom": 0.77, "dimensions_of_bonding": 3, "is_polar": false, "nearest_neighbours_Å": {"Hf–Ru": 2.7, "Ru–Zn": 2.7}, "neighbours": {"Hf": "8 Ru at 2.70 Å, 4 Zn at 3.05 Å and 2 Hf at 3.24 Å", "Ru": "4 Hf at 2.70 Å, 4 Zn at 2.70 Å and 4 Ru at 3.05 Å", "Zn": "8 Ru at 2.70 Å and 4 Hf at 3.05 Å"}, "shortest_distances_of_other_pairs_Å": {"Zn–Zn": 3.24}, "lowest_mixture_of_other_formulas": [{"formula": "HfRu", "space_group": "Pm-3m", "share_of_atoms": 0.5, "formation_energy_eV_per_atom": -0.864, "structure_is_from": "the Materials Project"}, {"formula": "RuZn3", "space_group": "I4/mmm", "share_of_atoms": 0.333, "formation_energy_eV_per_atom": -0.175, "structure_is_from": "the Materials Project"}, {"formula": "Ru", "share_of_atoms": 0.167}], "energy_above_that_mixture_meV_per_atom": 96}, "structure": {"cell": {"a": 4.315, "c": 3.236}, "sites": [["Hf", "1a", 0, 0, 0], ["Ru", "2e", 0, 0.5, 0.5], ["Zn", "1c", 0.5, 0.5, 0]], "relaxed_in": "r²SCAN", "before_relaxation": {"source": "a calculated one from the Alexandria database", "space_group": "P4/mmm", "cell": {"a": 4.338, "c": 3.274}, "sites": [["Hf", "1a", 0, 0, 0], ["Ru", "2e", 0, 0.5, 0.5], ["Zn", "1c", 0.5, 0.5, 0]]}}, "notes_on_the_results": {"notes": ["DFT often gives a metal weak moments that the real one lacks, so this one's may not be real."]}, "run_times": {"relaxation_and_ground_state": ["The learned potential PET-MAD, first guess at the structure, which DFT may not use (4 atoms): 13 s on 4 vCPUs (AMD EPYC).", "r²SCAN single point, 5 runs: from 8 s (4 atoms, 504 k-points, light settings) to 30 s (8 atoms, 256 k-points, spin-polarised, light settings) on 4 vCPUs (Intel Xeon), summing to 77 s.", "r²SCAN relaxation, 2 runs (4 atoms, 576 k-points, spin-polarised, 5 steps): 34 s each on 4 vCPUs (Intel Xeon).", "r²SCAN relaxation, 2 runs (4 atoms, 3,388 k-points): 13 s (5 steps) and 17 s (spin-polarised, 4 steps) on 16 vCPUs (Intel Xeon).", "r²SCAN single point, 4 runs (spin-polarised, light settings): from 67 s (8 atoms, 256 k-points) to 4.6 min (8 atoms, 252 k-points) on 4 vCPUs (Intel Xeon), summing to 8.6 min.", "r²SCAN single point (16 atoms, 128 k-points, spin-polarised, light settings): 72 s on 16 vCPUs (Intel Xeon).", "r²SCAN single point with band energies (4 atoms, 3,388 k-points, bands at 326 k-points, spin-polarised): 14 s on 16 vCPUs (Intel Xeon).", "r²SCAN single point with density of states (4 atoms, 2,662 k-points, spin-polarised): 19 s on 16 vCPUs (Intel Xeon).", "r²SCAN+SOC single point with density of states (4 atoms, 2,662 k-points): 35 s on 16 vCPUs (Intel Xeon).", "Together these used 90 vCPU-minutes."]}}